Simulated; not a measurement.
{"formula": "Cu4Au11Zn9", "space_group": "Cmmm", "property": "plasma frequency and Fermi velocity", "method": {"name": "r²SCAN", "program": "The DFT code and BoltzTraP2 26.3.1", "known_error": "In our tests on 28 metals, its plasma frequencies missed the measured ones by 13% in the median and were mostly too high, most of all in the magnets Fe and FeSn, at 1.7 and 2.6 times the measured."}, "notes": ["BoltzTraP2 interpolated the bands from 4973 irreducible k-points. The sums over the Fermi surface are at 300 K, without spin–orbit coupling. The plasma frequency is Drude's, unscreened. All electrons are taken to have one mean free path λ, which isn't calculated. Correlations that make electrons heavier are left out."], "structure": {"cell": {"a": 13.777, "b": 17.965, "c": 2.961}, "sites": [["Cu", "8p", 0.1527, 0.0766, 0], ["Au", "2c", 0.5, 0, 0.5], ["Au", "4h", 0.2774, 0, 0.5], ["Au", "4j", 0, 0.1253, 0.5], ["Au", "4j", 0, 0.3082, 0.5], ["Au", "8q", 0.2312, 0.3282, 0.5], ["Zn", "2a", 0, 0, 0], ["Zn", "8p", 0.1175, 0.2211, 0], ["Zn", "8p", 0.1084, 0.4067, 0]], "relaxed_in": "r²SCAN", "starting_structure": "a calculated one from the Alexandria database"}, "values": {"plasma_frequency_eV": 6.6, "rms_fermi_velocity_1e5_m_per_s": 10.2, "resistivity_times_mean_free_path_1e-16_ohm_m2": 12.1, "lowest_plasma_frequency_eV": 6.37, "highest_plasma_frequency_eV": 6.9, "resistivity_times_mean_free_path_along_best_axis_1e-16_ohm_m2": 10.6, "resistivity_times_mean_free_path_along_worst_axis_1e-16_ohm_m2": 13.1}, "ground_state": {"method": "r²SCAN", "program": "dft", "energy_above_hull_meV_per_atom": 30, "magnetic_order": "none"}, "notes_on_the_results": {"notes": ["The plasma frequency is 6.90 eV along c, 6.52 along a and 6.37 along b, with a root mean square of 6.60. On their own k-mesh, these sums have 0.25 states per eV and atom at the Fermi level.", "The resistivity times λ is 10.6 × 10⁻¹⁶ Ω m² along c, 13.0 along a and 13.1 along b, with a harmonic mean of 12.1."]}, "run_times": {"this_property": ["r²SCAN single point with band energies, 24 runs (24 atoms, 126 k-points): from 32 s (bands at 49 k-points) to 2.7 min (bands at 320 k-points) on 16 vCPUs, summing to 41 min.", "BoltzTraP2, band interpolation and Boltzmann transport, 5 runs (24 atoms, 12 bands): from 12 s (49 irreducible k-points) to 39 s (1,808 irreducible k-points) on 4 vCPUs (AMD EPYC), summing to 1.7 min.", "BoltzTraP2, band interpolation and Boltzmann transport (24 atoms, 12 bands, 4,973 irreducible k-points): 1.8 min on 32 vCPUs (AMD EPYC).", "Together these used 12 vCPU-hours."]}}